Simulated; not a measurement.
{"material": "amorphous Ti₀.₆Sr₀.₄O₁.₆ on Si", "family": "amorphous insulators on silicon, germanium and other cubic channels", "design": {"channel": "Si", "host": "Ti", "guest": "Sr", "share": 0.4, "nitrogen": 0}, "what": "one periodic stack of amorphous Ti₀.₆Sr₀.₄O₁.₆ and Si(001), with two interfaces", "formula": "Sr18Ti27O88Si88", "method": "A stack is periodic, with two abrupt interfaces on Si(001), and has no native oxide, interlayer, hydrogen or fixed charge. The insulator has just enough extra anions to take the electrons of the faces' cut bonds. The insulator was melted and quenched between the faces by the learned potential PET-MAD, with every mass set to 25 u, under restraints that keep the channel whole, its back bonds free of anions, the anions apart and the film unpolarised. Then r²SCAN relaxed it for up to about eight steps at one k-point, with the channel's inner planes held, and lined up the two sides by the potentials at their atoms. The insulator's edges are medians over 6 cells of the glass alone, which PET-MAD quenched and r²SCAN relaxed. They are from PBE0 with 1/ε∞ of exact exchange, in one snapshot of PET-MAD's zero-point and 300 K vibrations. The channel's edges are HSE06's at r²SCAN's lattice, with the valence edge raised as spin–orbit coupling raises r²SCAN's. The code is our DFT code, but for the channel's lattice and spin–orbit shift and the glass's ε∞, which are VASP's.", "check_against_measurements": {"summary": "This method failed its check, against internal photoemission from one group on 12 channels and photoemission from seven groups on silicon. Between channels, a change in the insulator's conduction edge over the channel's valence edge was 0.68 eV off (root mean square), where 0.5 was allowed and predicting no change gives 0.70. A change of insulator was 0.69 eV off for electrons, against 0.64, and 0.87 for holes, against 0.92. Without silica, both were about twice as far off as predicting no change. Against internal photoemission, the conduction edges of insulators other than silica lay 0.5 eV too low on silicon, on average, and 0.5 eV too high on germanium. Barriers for holes were 0.7 eV too high on average, and Al₂O₃'s and HfO₂'s on silicon 0.9 to 2.3 eV too high. Nine of the alloy channels weren't compared, SiGe among them. The channel's gap, which the barrier for electrons subtracts, is unchecked, as are the density, the permittivity and the bonds.", "properties": {}}, "caveats": ["The potential feels no long-range field, and it sets where the ions near the interface end up, and so the interface's dipole. Melting eight pairs again in r²SCAN moved their mean barriers by up to 0.7 eV, and the standard errors leave that out.", "A stack has a gap if r²SCAN gives it over 0.3 eV at its one k-point. The others are averaged in, and the mean is unsound if they are the majority.", "By our own rule, a cell is partly crystallised if its cations' strongest Bragg peak is over half a perfect crystal's. Glassy ones have 0.15 to 0.4 of it, and some lie between.", "The hybrid's gaps of these glasses can miss those of real films by about 2 eV either way. Silica's is 9.9 eV against a measured 8.9 (Afanas'ev and Stesmans, 2000)."], "against_photoemission": "This very pair wasn't compared. In the check's TiO₂ on Si, the barrier for holes is 1.13 eV above one group's measured value. This design may miss by another amount.", "this_stack": {"electron_barrier_ev": 0.558, "hole_barrier_ev": 3.942, "r2scan_gap_at_one_k_point_ev": 0.356}, "mean_of_all_stacks": {"electron_barrier_ev": 0.91, "hole_barrier_ev": 3.591, "percent_with_a_gap": 90.0}, "partly_crystallised": false, "strongest_bragg_peak_of_the_cations": 0.228, "mean_atom_of_the_channel_faces": {"bonds_to_insulator_anions": 2.0, "bonds_to_insulator_cations": 0.0, "bonds_along_the_face": 0.0, "share_with_under_four_bonds": 0.0}, "largest_force_left_ev_angstrom": 0.09, "quench_ps": 13.8, "structure_from_learned_potential": {"lattice_angstrom": [[10.88, 0.0, 0.0], [0.0, 10.88, 0.0], [0.0, 0.0, 32.73]], "sites_fractional": [["Si", 0.0127, 0.0158, 0.4209], ["Si", 0.2269, 0.2205, 0.4152], ["Si", 0.0162, 0.5209, 0.4145], ["Si", 0.2268, 0.7243, 0.4178], ["Si", 0.5085, 0.0125, 0.4158], ["Si", 0.7114, 0.2247, 0.4166], ["Si", 0.5149, 0.5081, 0.4173], ["Si", 0.7233, 0.7213, 0.4179], ["Si", 0.1232, 0.3717, 0.3759], ["Si", 0.3689, 0.1176, 0.3731], ["Si", 0.1218, 0.8748, 0.3774], ["Si", 0.3729, 0.6203, 0.3764], ["Si", 0.6177, 0.3698, 0.3729], ["Si", 0.8678, 0.1205, 0.3777], ["Si", 0.6237, 0.8726, 0.3764], ["Si", 0.872, 0.6258, 0.3743], ["Si", 0.994, 0.2471, 0.3344], ["Si", 0.2452, 0.9931, 0.3325], ["Si", 0.9985, 0.7525, 0.3335], ["Si", 0.2489, 0.4974, 0.3336], ["Si", 0.4937, 0.2466, 0.332], ["Si", 0.7497, 0.9963, 0.3338], ["Si", 0.4968, 0.748, 0.3341], ["Si", 0.748, 0.496, 0.3329], ["Si", 0.125, 0.125, 0.2909], ["Si", 0.375, 0.375, 0.2909], ["Si", 0.125, 0.625, 0.2909], ["Si", 0.375, 0.875, 0.2909], ["Si", 0.625, 0.125, 0.2909], ["Si", 0.875, 0.375, 0.2909], ["Si", 0.625, 0.625, 0.2909], ["Si", 0.875, 0.875, 0.2909], ["Si", 0.0, 0.0, 0.2493], ["Si", 0.25, 0.25, 0.2493], ["Si", 0.0, 0.5, 0.2493], ["Si", 0.25, 0.75, 0.2493], ["Si", 0.5, 0.0, 0.2493], ["Si", 0.75, 0.25, 0.2493], ["Si", 0.5, 0.5, 0.2493], ["Si", 0.75, 0.75, 0.2493], ["Si", 0.125, 0.375, 0.2078], ["Si", 0.375, 0.125, 0.2078], ["Si", 0.125, 0.875, 0.2078], ["Si", 0.375, 0.625, 0.2078], ["Si", 0.625, 0.375, 0.2078], ["Si", 0.875, 0.125, 0.2078], ["Si", 0.625, 0.875, 0.2078], ["Si", 0.875, 0.625, 0.2078], ["Si", 0.0, 0.25, 0.1662], ["Si", 0.25, 0.0, 0.1662], ["Si", 0.0, 0.75, 0.1662], ["Si", 0.25, 0.5, 0.1662], ["Si", 0.5, 0.25, 0.1662], ["Si", 0.75, 0.0, 0.1662], ["Si", 0.5, 0.75, 0.1662], ["Si", 0.75, 0.5, 0.1662], ["Si", 0.125, 0.125, 0.1246], ["Si", 0.375, 0.375, 0.1246], ["Si", 0.125, 0.625, 0.1246], ["Si", 0.375, 0.875, 0.1246], ["Si", 0.625, 0.125, 0.1246], ["Si", 0.875, 0.375, 0.1246], ["Si", 0.625, 0.625, 0.1246], ["Si", 0.875, 0.875, 0.1246], ["Si", 0.9971, 0.0038, 0.0827], ["Si", 0.2496, 0.2502, 0.0841], ["Si", 0.9996, 0.5022, 0.0816], ["Si", 0.2474, 0.7541, 0.0821], ["Si", 0.496, 0.0055, 0.0817], ["Si", 0.7476, 0.2543, 0.0822], ["Si", 0.4984, 0.5043, 0.0846], ["Si", 0.7508, 0.753, 0.083], ["Si", 0.1313, 0.3759, 0.0423], ["Si", 0.3715, 0.1347, 0.0394], ["Si", 0.1265, 0.8855, 0.04], ["Si", 0.3771, 0.629, 0.0426], ["Si", 0.6245, 0.3874, 0.0422], ["Si", 0.8744, 0.1324, 0.0406], ["Si", 0.6306, 0.8861, 0.0421], ["Si", 0.8769, 0.6325, 0.0394], ["Si", 0.0173, 0.2422, 0.0003], ["Si", 0.2235, 0.0351, 0.9962], ["Si", 0.9815, 0.7831, 0.9986], ["Si", 0.2734, 0.4838, 0.001], ["Si", 0.4838, 0.2826, 0.001], ["Si", 0.7679, 0.9935, 0.9972], ["Si", 0.5203, 0.7446, 0.004], ["Si", 0.7256, 0.5326, 0.9988], ["Ti", 0.1588, 0.4427, 0.8453], ["O", 0.9711, 0.9671, 0.4643], ["O", 0.3771, 0.2181, 0.9073], ["O", 0.4892, 0.5542, 0.8208], ["Ti", 0.0555, 0.1371, 0.584], ["Sr", 0.751, 0.2753, 0.93], ["Sr", 0.4924, 0.0262, 0.9321], ["O", 0.4767, 0.4521, 0.4595], ["O", 0.8419, 0.5592, 0.6069], ["Ti", 0.8637, 0.5948, 0.4923], ["O", 0.7607, 0.2409, 0.5431], ["O", 0.7217, 0.0347, 0.761], ["O", 0.2229, 0.6637, 0.6474], ["O", 0.8864, 0.7003, 0.7995], ["O", 0.0521, 0.4609, 0.6429], ["O", 0.1208, 0.6213, 0.4273], ["O", 0.986, 0.1261, 0.6392], ["Sr", 0.5047, 0.1211, 0.7937], ["Ti", 0.7543, 0.0869, 0.5579], ["Ti", 0.4226, 0.4292, 0.7828], ["O", 0.61, 0.7876, 0.8321], ["O", 0.5982, 0.7094, 0.7524], ["O", 0.6518, 0.1822, 0.6902], ["O", 0.9487, 0.3173, 0.5846], ["O", 0.7331, 0.0335, 0.9508], ["O", 0.9382, 0.169, 0.7941], ["O", 0.3816, 0.3866, 0.9848], ["O", 0.1142, 0.1346, 0.9831], ["O", 0.2625, 0.4449, 0.7991], ["Sr", 0.2546, 0.7577, 0.9391], ["O", 0.4574, 0.3133, 0.8308], ["O", 0.4136, 0.021, 0.8534], ["O", 0.2687, 0.4499, 0.8856], ["O", 0.4901, 0.9788, 0.7241], ["Ti", 0.414, 0.3543, 0.8843], ["O", 0.4544, 0.2445, 0.6469], ["O", 0.1803, 0.8939, 0.8635], ["O", 0.7492, 0.8087, 0.5584], ["O", 0.0272, 0.7497, 0.9529], ["O", 0.29, 0.25, 0.4591], ["Sr", 0.7644, 0.3691, 0.7233], ["O", 0.5586, 0.4331, 0.6892], ["O", 0.7913, 0.3226, 0.6437], ["O", 0.9202, 0.0537, 0.5596], ["O", 0.5612, 0.2187, 0.9656], ["Ti", 0.2061, 0.4134, 0.6255], ["O", 0.7437, 0.5515, 0.8414], ["O", 0.8032, 0.7513, 0.8893], ["O", 0.9513, 0.1508, 0.8839], ["O", 0.9777, 0.6742, 0.5122], ["Ti", 0.6298, 0.251, 0.6331], ["O", 0.7698, 0.4921, 0.954], ["O", 0.2578, 0.5061, 0.5821], ["O", 0.6317, 0.3716, 0.5926], ["Sr", 0.1103, 0.3387, 0.7535], ["O", 0.7581, 0.2949, 0.848], ["O", 0.9409, 0.7381, 0.6605], ["O", 0.1187, 0.2781, 0.8346], ["O", 0.9462, 0.4806, 0.457], ["Ti", 0.2332, 0.6729, 0.5888], ["O", 0.7995, 0.4812, 0.5291], ["O", 0.9746, 0.9244, 0.7541], ["Ti", 0.3708, 0.8557, 0.4976], ["O", 0.471, 0.8061, 0.9629], ["Ti", 0.9139, 0.5383, 0.8229], ["Sr", 0.9136, 0.9319, 0.9105], ["Sr", 0.5716, 0.3275, 0.5081], ["Sr", 0.0951, 0.9167, 0.6573], ["O", 0.2698, 0.9861, 0.9522], ["O", 0.3595, 0.7946, 0.799], ["O", 0.1247, 0.1949, 0.5325], ["Sr", 0.8309, 0.758, 0.7273], ["Ti", 0.3414, 0.8718, 0.8508], ["O", 0.1331, 0.5816, 0.731], ["Ti", 0.6797, 0.8413, 0.5124], ["Ti", 0.9581, 0.289, 0.6484], ["O", 0.0684, 0.7063, 0.587], ["O", 0.7178, 0.9057, 0.6813], ["O", 0.1478, 0.0059, 0.5913], ["O", 0.2951, 0.7741, 0.5517], ["O", 0.451, 0.945, 0.4553], ["O", 0.8433, 0.933, 0.8332], ["O", 0.9684, 0.3009, 0.7019], ["Ti", 0.4021, 0.861, 0.6938], ["Sr", 0.1269, 0.7631, 0.7858], ["O", 0.4931, 0.7223, 0.6727], ["O", 0.0827, 0.5916, 0.8319], ["Ti", 0.9852, 0.6183, 0.627], ["Sr", 0.3655, 0.0875, 0.6005], ["Ti", 0.9389, 0.2576, 0.8444], ["O", 0.2713, 0.7688, 0.4632], ["O", 0.4057, 0.7659, 0.8855], ["Sr", 0.5981, 0.6484, 0.9074], ["O", 0.9713, 0.4262, 0.8673], ["O", 0.62, 0.6385, 0.9878], ["Sr", 0.938, 0.2743, 0.4951], ["O", 0.9562, 0.3108, 0.9625], ["O", 0.282, 0.9933, 0.5129], ["Ti", 0.644, 0.4133, 0.8355], ["O", 0.6442, 0.1098, 0.6038], ["O", 0.7198, 0.5994, 0.6928], ["O", 0.2728, 0.7835, 0.7192], ["O", 0.2024, 0.5509, 0.9648], ["Ti", 0.6503, 0.025, 0.7092], ["O", 0.3942, 0.2895, 0.7448], ["O", 0.622, 0.6138, 0.4237], ["O", 0.7631, 0.7401, 0.4677], ["Ti", 0.4261, 0.3405, 0.6916], ["Ti", 0.8015, 0.4022, 0.5807], ["Ti", 0.7785, 0.7744, 0.8373], ["O", 0.6043, 0.1221, 0.429], ["Sr", 0.0603, 0.8791, 0.5263], ["Ti", 0.2732, 0.1647, 0.508], ["O", 0.5207, 0.7983, 0.517], ["Ti", 0.8775, 0.0175, 0.7848], ["O", 0.9182, 0.4323, 0.7835], ["O", 0.5703, 0.4223, 0.8917], ["O", 0.3283, 0.9414, 0.6557], ["Ti", 0.2602, 0.6133, 0.7029], ["Ti", 0.5038, 0.7061, 0.7988], ["O", 0.289, 0.4342, 0.6768], ["O", 0.8763, 0.889, 0.9886], ["Sr", 0.1911, 0.1152, 0.8879], ["O", 0.406, 0.5537, 0.7387], ["O", 0.3943, 0.2119, 0.5388], ["O", 0.7506, 0.2863, 0.4585], ["O", 0.1816, 0.2563, 0.6161], ["Sr", 0.7064, 0.7419, 0.627], ["O", 0.1105, 0.1318, 0.4296], ["O", 0.6094, 0.3916, 0.7798], ["Sr", 0.9919, 0.5205, 0.9382], ["O", 0.6828, 0.0103, 0.5147], ["Ti", 0.5642, 0.6078, 0.7071]]}, "structure_after_r2scan": {"lattice_angstrom": [[10.88, 0.0, 0.0], [0.0, 10.88, 0.0], [0.0, 0.0, 32.73]], "sites_fractional": [["Si", 0.0174, 0.016, 0.4184], ["Si", 0.2324, 0.2191, 0.4133], ["Si", 0.0211, 0.519, 0.4146], ["Si", 0.2266, 0.7256, 0.4167], ["Si", 0.5152, 0.0119, 0.4125], ["Si", 0.7139, 0.2257, 0.4141], ["Si", 0.5155, 0.5071, 0.4168], ["Si", 0.7263, 0.7173, 0.4173], ["Si", 0.1282, 0.3724, 0.3756], ["Si", 0.3713, 0.1156, 0.3715], ["Si", 0.1239, 0.8743, 0.3763], ["Si", 0.3746, 0.6217, 0.3769], ["Si", 0.6183, 0.3711, 0.3724], ["Si", 0.8711, 0.121, 0.3769], ["Si", 0.6303, 0.8705, 0.3754], ["Si", 0.875, 0.6221, 0.3745], ["Si", 0.9967, 0.2485, 0.3341], ["Si", 0.2456, 0.993, 0.3314], ["Si", 0.9984, 0.7514, 0.3332], ["Si", 0.251, 0.4998, 0.3332], ["Si", 0.4952, 0.2474, 0.3314], ["Si", 0.752, 0.9977, 0.3329], ["Si", 0.498, 0.7482, 0.3339], ["Si", 0.7482, 0.4963, 0.3325], ["Si", 0.125, 0.125, 0.2909], ["Si", 0.375, 0.375, 0.2909], ["Si", 0.125, 0.625, 0.2909], ["Si", 0.375, 0.875, 0.2909], ["Si", 0.625, 0.125, 0.2909], ["Si", 0.875, 0.375, 0.2909], ["Si", 0.625, 0.625, 0.2909], ["Si", 0.875, 0.875, 0.2909], ["Si", 0.0, 0.0, 0.2493], ["Si", 0.25, 0.25, 0.2493], ["Si", 0.0, 0.5, 0.2493], ["Si", 0.25, 0.75, 0.2493], ["Si", 0.5, 0.0, 0.2493], ["Si", 0.75, 0.25, 0.2493], ["Si", 0.5, 0.5, 0.2493], ["Si", 0.75, 0.75, 0.2493], ["Si", 0.125, 0.375, 0.2078], ["Si", 0.375, 0.125, 0.2078], ["Si", 0.125, 0.875, 0.2078], ["Si", 0.375, 0.625, 0.2078], ["Si", 0.625, 0.375, 0.2078], ["Si", 0.875, 0.125, 0.2078], ["Si", 0.625, 0.875, 0.2078], ["Si", 0.875, 0.625, 0.2078], ["Si", 0.0, 0.25, 0.1662], ["Si", 0.25, 0.0, 0.1662], ["Si", 0.0, 0.75, 0.1662], ["Si", 0.25, 0.5, 0.1662], ["Si", 0.5, 0.25, 0.1662], ["Si", 0.75, 0.0, 0.1662], ["Si", 0.5, 0.75, 0.1662], ["Si", 0.75, 0.5, 0.1662], ["Si", 0.125, 0.125, 0.1246], ["Si", 0.375, 0.375, 0.1246], ["Si", 0.125, 0.625, 0.1246], ["Si", 0.375, 0.875, 0.1246], ["Si", 0.625, 0.125, 0.1246], ["Si", 0.875, 0.375, 0.1246], ["Si", 0.625, 0.625, 0.1246], ["Si", 0.875, 0.875, 0.1246], ["Si", 0.998, 0.0022, 0.0826], ["Si", 0.2508, 0.2481, 0.0838], ["Si", 0.0015, 0.4996, 0.0817], ["Si", 0.2492, 0.7517, 0.082], ["Si", 0.4971, 0.0035, 0.0819], ["Si", 0.7491, 0.2519, 0.0823], ["Si", 0.499, 0.5031, 0.084], ["Si", 0.7527, 0.7507, 0.0829], ["Si", 0.1305, 0.3721, 0.0419], ["Si", 0.3723, 0.1298, 0.039], ["Si", 0.127, 0.8816, 0.04], ["Si", 0.3752, 0.6254, 0.0412], ["Si", 0.6247, 0.3822, 0.0423], ["Si", 0.8753, 0.1298, 0.0399], ["Si", 0.6304, 0.8823, 0.0423], ["Si", 0.8784, 0.6272, 0.0393], ["Si", 0.0196, 0.2375, 0.9991], ["Si", 0.2238, 0.0295, 0.9961], ["Si", 0.9832, 0.7771, 0.999], ["Si", 0.2722, 0.4762, 0.9997], ["Si", 0.4841, 0.2783, 0.0008], ["Si", 0.7698, 0.987, 0.9979], ["Si", 0.5233, 0.7391, 0.0038], ["Si", 0.7273, 0.5253, 0.9994], ["Ti", 0.1714, 0.4112, 0.8403], ["O", 0.9775, 0.9701, 0.4628], ["O", 0.3896, 0.1953, 0.9018], ["O", 0.4981, 0.5249, 0.8168], ["Ti", 0.0671, 0.1291, 0.5771], ["Sr", 0.7523, 0.2654, 0.9315], ["Sr", 0.498, 0.0167, 0.9354], ["O", 0.4782, 0.452, 0.4595], ["O", 0.8435, 0.5531, 0.6004], ["Ti", 0.8615, 0.5814, 0.491], ["O", 0.7709, 0.2265, 0.5414], ["O", 0.7224, 0.0127, 0.7598], ["O", 0.2587, 0.6366, 0.6439], ["O", 0.9033, 0.6794, 0.7987], ["O", 0.0528, 0.4596, 0.6411], ["O", 0.1205, 0.6243, 0.4285], ["O", 0.983, 0.1045, 0.6305], ["Sr", 0.5127, 0.0829, 0.7935], ["Ti", 0.767, 0.0665, 0.553], ["Ti", 0.4415, 0.3971, 0.7784], ["O", 0.6172, 0.7519, 0.8323], ["O", 0.6148, 0.6808, 0.7497], ["O", 0.6687, 0.1585, 0.6849], ["O", 0.9572, 0.3122, 0.5788], ["O", 0.7336, 0.0251, 0.9509], ["O", 0.9357, 0.1421, 0.7947], ["O", 0.3818, 0.3806, 0.9837], ["O", 0.1167, 0.1299, 0.9821], ["O", 0.2809, 0.4032, 0.7945], ["Sr", 0.2609, 0.7452, 0.9434], ["O", 0.4774, 0.2834, 0.8264], ["O", 0.4326, 0.9856, 0.8547], ["O", 0.2811, 0.4238, 0.8804], ["O", 0.499, 0.9598, 0.7181], ["Ti", 0.4266, 0.3313, 0.879], ["O", 0.4633, 0.2151, 0.6423], ["O", 0.1936, 0.8701, 0.8552], ["O", 0.7549, 0.8535, 0.5594], ["O", 0.0297, 0.7432, 0.953], ["O", 0.3041, 0.2432, 0.4566], ["Sr", 0.7751, 0.3425, 0.718], ["O", 0.5667, 0.4106, 0.6832], ["O", 0.8016, 0.3058, 0.6371], ["O", 0.9373, 0.0478, 0.5502], ["O", 0.5598, 0.2159, 0.9643], ["Ti", 0.2048, 0.4094, 0.6238], ["O", 0.7595, 0.5295, 0.8366], ["O", 0.8128, 0.7195, 0.8895], ["O", 0.9658, 0.1237, 0.8831], ["O", 0.9624, 0.6656, 0.517], ["Ti", 0.6382, 0.2302, 0.6281], ["O", 0.7678, 0.484, 0.9538], ["O", 0.2463, 0.493, 0.5775], ["O", 0.6334, 0.3515, 0.5891], ["Sr", 0.1198, 0.3442, 0.7444], ["O", 0.7713, 0.2745, 0.8474], ["O", 0.9425, 0.7234, 0.6562], ["O", 0.1279, 0.2477, 0.8317], ["O", 0.9556, 0.4735, 0.4576], ["Ti", 0.247, 0.6606, 0.5864], ["O", 0.7851, 0.473, 0.5261], ["O", 0.9751, 0.9007, 0.7548], ["Ti", 0.3839, 0.855, 0.4942], ["O", 0.4791, 0.7972, 0.961], ["Ti", 0.9296, 0.5126, 0.8166], ["Sr", 0.9045, 0.9142, 0.9114], ["Sr", 0.583, 0.3251, 0.5054], ["Sr", 0.0981, 0.9005, 0.6462], ["O", 0.2711, 0.9766, 0.9522], ["O", 0.3773, 0.7703, 0.7968], ["O", 0.138, 0.1951, 0.5285], ["Sr", 0.8433, 0.7325, 0.7253], ["Ti", 0.3561, 0.8384, 0.8501], ["O", 0.1465, 0.5677, 0.7263], ["Ti", 0.6915, 0.848, 0.5098], ["Ti", 0.9705, 0.2673, 0.6418], ["O", 0.0864, 0.713, 0.589], ["O", 0.7309, 0.8851, 0.6797], ["O", 0.1641, 0.0016, 0.5848], ["O", 0.3112, 0.7623, 0.5501], ["O", 0.4605, 0.9393, 0.4524], ["O", 0.8393, 0.9029, 0.8326], ["O", 0.981, 0.2732, 0.6953], ["Ti", 0.4146, 0.8404, 0.6881], ["Sr", 0.1388, 0.7502, 0.7854], ["O", 0.5125, 0.7042, 0.6693], ["O", 0.1017, 0.5563, 0.8202], ["Ti", 0.9846, 0.6079, 0.6209], ["Sr", 0.393, 0.0476, 0.5908], ["Ti", 0.9508, 0.2306, 0.8439], ["O", 0.2682, 0.776, 0.4625], ["O", 0.4009, 0.7258, 0.8857], ["Sr", 0.5987, 0.6283, 0.9097], ["O", 0.9852, 0.4053, 0.8618], ["O", 0.6219, 0.6312, 0.9882], ["Sr", 0.945, 0.2416, 0.4875], ["O", 0.9593, 0.3046, 0.9604], ["O", 0.3022, 0.9902, 0.5131], ["Ti", 0.659, 0.3904, 0.8327], ["O", 0.6518, 0.0898, 0.5979], ["O", 0.7336, 0.5754, 0.6885], ["O", 0.2914, 0.7644, 0.716], ["O", 0.2015, 0.5367, 0.9617], ["Ti", 0.6615, 0.0054, 0.7065], ["O", 0.4172, 0.2613, 0.7392], ["O", 0.6225, 0.6134, 0.4245], ["O", 0.7684, 0.7358, 0.4677], ["Ti", 0.4353, 0.3146, 0.6861], ["Ti", 0.805, 0.3831, 0.5762], ["Ti", 0.7869, 0.7378, 0.8374], ["O", 0.6054, 0.1244, 0.427], ["Sr", 0.0772, 0.8633, 0.5194], ["Ti", 0.2878, 0.1633, 0.5057], ["O", 0.5345, 0.8056, 0.5174], ["Ti", 0.8763, 0.991, 0.7854], ["O", 0.9246, 0.4155, 0.7746], ["O", 0.5814, 0.4029, 0.8874], ["O", 0.3381, 0.9142, 0.6486], ["Ti", 0.2801, 0.5948, 0.7005], ["Ti", 0.5171, 0.6761, 0.7957], ["O", 0.2943, 0.4083, 0.6745], ["O", 0.8766, 0.8814, 0.988], ["Sr", 0.2022, 0.0864, 0.8859], ["O", 0.4193, 0.53, 0.7348], ["O", 0.4054, 0.2084, 0.5379], ["O", 0.7552, 0.2864, 0.4563], ["O", 0.1627, 0.2537, 0.6164], ["Sr", 0.7155, 0.7356, 0.6235], ["O", 0.1141, 0.1336, 0.4287], ["O", 0.6265, 0.3705, 0.7762], ["Sr", 0.9896, 0.5148, 0.936], ["O", 0.696, 0.0138, 0.5052], ["Ti", 0.5792, 0.5845, 0.7031]]}, "definitions": "The barrier for holes is the channel's valence edge less the insulator's, and that for electrons is the insulator's conduction edge less the channel's. By our own rule, the glass's valence edge passes over one filled level for every 20 anions, which in oxides usually puts it 0.2 to 0.7 eV under the highest, and with nitrogen can put it further. Its conduction edge passes over up to as many empty levels that are spread over fewer than ten atoms.", "run_times": ["r²SCAN and HSE06 on the channel's crystal in our DFT code (8 atoms): 26 s on 16 vCPUs (Intel Xeon).", "melt, quench and vibrations of the glass with PET-MAD, 6 runs (104 atoms): 2,027 to 2,237 s each on 4 vCPUs (AMD EPYC).", "r²SCAN relaxation of the glass in our DFT code, 6 runs (104 atoms): 113 to 345 s each on 16 vCPUs (AMD EPYC).", "levels of the glass in our DFT code, once with HSE06 and twice with dielectric-dependent PBE0, 6 runs (104 atoms): 245 to 674 s each on 16 vCPUs (AMD EPYC, Intel Xeon).", "melt and quench of the insulator on the channel with PET-MAD, 10 runs (221 atoms): 773 to 1,249 s each on 16 vCPUs (AMD EPYC, Intel Xeon).", "r²SCAN relaxation of the stack in our DFT code, 10 runs (221 atoms): 210 to 404 s each on 16 vCPUs (AMD EPYC, Intel Xeon)."]}